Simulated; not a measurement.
{"formula": "BaGa2O4", "space_group": "C2", "property": "relaxed structure and formation energy", "method": {"name": "r²SCAN", "program": "dft", "known_error": "On oxides and halides in our tests, it missed measured formation enthalpies by 0.07 eV per atom and volumes by 1% on average. Its competing phases and elements may have used any of our builds. Put on one zero, their energies agreed within 0.13 meV per atom in nine of ten, but about one magnetic run in fifty ended in another state."}, "notes": ["A learned potential took the relaxation's first steps, and DFT finished it. No distortion of lower symmetry was looked for, except any that an order of spins or orbitals brings, so the crystal may be unstable against one.", "The hull is built from a list of measured and predicted phases of these elements, in the same method. Most of those were relaxed by a learned potential and then loosely by DFT, which in a few left the potential's cell as it was.", "A label such as Ba1 counts that element's sites, in the structure's order.", "The formation energy is relative to bcc Ba, α-Ga and O₂ molecules.", "The gap in r²SCAN is typically 20 to 30% too narrow, by our tests."], "structure": {"cell": {"a": 5.501, "b": 10.366, "c": 8.57, "beta": 95.6}, "sites": [["Ba", "2a", 0, 0, 0], ["Ba", "2b", 0, 0.0782, 0.5], ["Ga", "4c", -0.0052, 0.7412, 0.3113], ["Ga", "4c", 0.0647, 0.319, 0.1838], ["O", "2a", 0, 0.4062, 0], ["O", "2b", 0, 0.6568, 0.5], ["O", "4c", 0.166, 0.9026, 0.7097], ["O", "4c", 0.1878, 0.2616, 0.7172], ["O", "4c", 0.2499, 0.6655, 0.8245]], "relaxed_in": "r²SCAN", "before_relaxation": {"source": "a calculated one from the Alexandria database", "space_group": "C2", "cell": {"a": 5.502, "b": 10.761, "c": 8.654, "beta": 95.17}, "sites": [["Ba", "2a", 0, 0, 0], ["Ba", "2b", 0, 0.0672, 0.5], ["Ga", "4c", 0.0056, 0.7353, 0.3107], ["Ga", "4c", 0.0745, 0.309, 0.182], ["O", "2a", 0, 0.3957, 0], ["O", "2b", 0, 0.6526, 0.5], ["O", "4c", 0.1529, 0.8936, 0.7148], ["O", "4c", 0.1696, 0.2469, 0.7116], ["O", "4c", 0.235, 0.6607, 0.8291]]}}, "values": {"formation_energy_eV_per_atom": -2.325, "energy_above_hull_meV_per_atom": 129, "cohesive_energy_eV_per_atom": 5.05, "band_gap_eV": 3.68, "gap_is_direct": true, "least_direct_gap_eV": 3.68, "density_g_per_cm3": 4.65, "volume_Å3_per_atom": 17.37, "magnetic_order": "none", "dimensions_of_bonding": 3, "is_polar": true, "nearest_neighbours_Å": {"Ga–O": 1.8, "Ba–O": 2.59}, "neighbours": {"Ba1": "6 O (2 at 2.59, 2 at 2.91 and 2 at 2.92 Å, the nearest two 97° apart)", "Ba2": "8 O (6 at 2.66 to 2.87 and 2 at 3.35 Å)", "Ga1 and Ga2": "4 O at 1.80 to 1.89 Å [GaO₄, with angles of 90 to 128°]", "O1 and O2": "2 Ga at 1.82 to 1.84 Å (121 to 123° apart) and 2 Ba at 2.87 to 2.92 Å", "O3": "2 Ga at 1.87 and 1.89 Å (89° apart) and 2 Ba at 2.66 and 2.91 Å", "O4": "2 Ga at 1.80 Å (155° apart) and 1 Ba at 2.79 Å", "O5": "2 Ga at 1.86 and 1.89 Å (89° apart) and 2 Ba at 2.59 and 3.35 Å"}, "shortest_distances_of_other_pairs_Å": {"Ga–Ga": 2.63, "Ba–Ga": 3.51}, "lowest_mixture_of_other_formulas": [{"formula": "Ba2Ga6O11", "space_group": "Pnnm", "share_of_atoms": 0.543, "formation_energy_eV_per_atom": -2.368, "structure_is_from": "the Materials Project"}, {"formula": "Ba3Ga4O9", "space_group": "P-1", "share_of_atoms": 0.457, "formation_energy_eV_per_atom": -2.528, "structure_is_from": "the Materials Project"}], "energy_above_that_mixture_meV_per_atom": 116}, "notes_on_the_results": {"notes": ["Through its 6 O, Ba1 shares edges with 2 Ba and 2 Ga, and corners with 2 Ba (Ba–O–Ba 141°) and 8 Ga. Through its 8 O, Ba2 shares edges with 2 Ba and 6 Ga, and corners with 2 Ba and 4 Ga. Through its 4 O, each Ga shares edges with 2 Ba and 1 Ga, and corners with 3 Ba and 2 Ga (Ga–O–Ga 121 to 155°).", "The crystal lies 129 meV per atom above another structure of this formula, one built by analogy with a form of BaFe₂O₄, in space group Cmc2_1. That structure has a formation energy of −2.454 eV per atom and 15.3 Å³ per atom, and is listed with 28 atoms in its primitive cell. On its own mesh of k-points, that structure's gap is 3.9 eV in r²SCAN.", "No moments survive from a start with parallel spins.", "The band gap is direct, at Γ."]}, "run_times": {"relaxation_and_ground_state": ["The learned potential PET-MAD, first guess at the structure, which DFT may not use (14 atoms): 12 s on 4 vCPUs (AMD EPYC).", "r²SCAN single point (14 atoms, 45 k-points, spin-polarised): 20 s on 4 vCPUs (AMD EPYC).", "r²SCAN single point (14 atoms, 196 k-points): 11 s on 16 vCPUs (AMD EPYC).", "r²SCAN relaxation (14 atoms, 45 k-points, 5 steps): 9 s on 16 vCPUs (AMD EPYC).", "r²SCAN single point with band energies (14 atoms, 45 k-points, bands at 108 k-points): 16 s on 16 vCPUs (AMD EPYC).", "r²SCAN single point with band energies (14 atoms, 45 k-points, bands at 16 k-points): 16 s on 4 vCPUs (AMD EPYC).", "Together these used 13 vCPU-minutes."]}}